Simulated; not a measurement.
{"formula": "MgIrTaO6", "space_group": "P4_2nm", "property": "a calculation that gave no result", "of": {"calculation": "magnetocrystalline anisotropy", "settings": {"functional": "r2SCAN", "self-consistent": false}}, "method": {"name": "magnetocrystalline anisotropy, for the crystal as relaxed in r²SCAN", "program": "dft"}, "notes": ["The remaining notes are on the crystal's structure and ground state.", "The magnetic orders were compared without spin–orbit coupling, which is strong on Ir, and can change which is lowest.", "r²SCAN can choose the wrong magnetic order, or give one to a crystal that really has none."], "caution": "The crystal's structure or ground state is in some doubt; see the notes after the results.", "structure": {"cell": {"a": 4.644, "c": 9.248}, "sites": [["Mg", "2a", 0, 0, 0], ["Ir", "2a", 0, 0, 0.3314], ["Ta", "2a", 0, 0, 0.6642], ["O", "4c", 0.1906, 0.1906, 0.499], ["O", "4c", 0.1993, 0.1993, 0.1725], ["O", "4c", 0.2078, 0.2078, 0.8239]], "relaxed_in": "r²SCAN", "starting_structure": "a calculated one from the Alexandria database"}, "ground_state": {"method": "r²SCAN", "program": "dft", "energy_above_hull_meV_per_atom": 75, "magnetic_order": "antiferromagnetic"}, "notes_on_the_results": {"notes": ["The anisotropy is not settled, since the spins' response to spin–orbit coupling could not be solved in second variation. Self-consistent runs, which don't need that response, weren't made.", "The remaining notes are on the crystal's structure and ground state.", "The ground state's band edges weren't searched for again with spin–orbit coupling, so its gap with that may be too wide.", "Without a U, the gap in r²SCAN of a compound with moments on an open d shell can be several times too narrow.", "By the formula's charges, its Ir has four 5d electrons, and in an octahedron spin–orbit coupling usually leaves such an ion with no moment (J = 0). So the real crystal may well have no moments on Ir, and no order of them. In our tests K₂OsBr₆ and Ba₂YIrO₆ kept their moments even with the coupling, though both are really non-magnetic (Warzanowski et al., doi:10.1103/PhysRevB.108.125120, 2023; and Hammerath et al., arXiv:1707.06027, 2017)."]}, "run_times": {"this_calculation": ["r²SCAN single point with force-theorem magnetic anisotropy, stopped by an error (36 atoms, 32 k-points, spin-polarised): 83 s on 16 vCPUs (AMD EPYC).", "r²SCAN single point (36 atoms, 32 k-points, spin-polarised): 47 s on 4 vCPUs (AMD EPYC).", "pymatgen, Ewald sums of magnetic dipoles: 2 s on 4 vCPUs (AMD EPYC).", "Together these used 25 vCPU-minutes."]}}